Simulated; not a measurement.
{"subject": "Diffusion of one H adatom on bare RuAl(110)", "series": ["Adatoms on bare RuAl(110), in which the adatom changes", "H adatoms on bare faces of compounds and semiconductors, in which the substrate changes"], "substrate": "The cell has Al₃₂Ru₃₂ and one adatom, in 11.91 × 10.31 Å at 125°, and is 21.8 Å high. The slab was cut from the bulk crystal, with 4 atomic layers. The lowest 2 are held at the bulk's places. Its lattice constants are r²SCAN+rVV10's. In r²SCAN+rVV10 this slab is slightly lower with weak magnetic moments, which may be an artefact of the functional. The clean slab was relaxed in each semilocal method, also from one random shake, which found nothing lower by over 0.02 eV.", "method": {"rev-vdW-DF2": "Plane-wave PAW in the DFT code, with a cutoff of 510 eV (the middle of a smooth one), 3 × 3 k-points centred on Γ, Gaussian smearing of 0.15 eV extrapolated to zero, and a dipole correction. Sites and saddles were run without spin, unless a test of each found a lower magnetic state. Each site and saddle is converged to 0.03 eV/Å on DFT's own forces, and each saddle's DFT curvature along its path is negative or nearly zero, unless a doubt says otherwise. Forces had an SCF tolerance of 1e-6 eV an atom, which is looser than the default. Each energy had the default, and the program's search for lower electronic states. In a magnetic slab that search keeps the order of the slab's moments.", "r²SCAN+rVV10": "Converged in the same way in the same cell, with a cutoff of 510 eV. Its points began at rev-vdW-DF2's, and it had no search of its own for other sites or paths.", "RPBE": "Converged in the same way in the same cell, with a cutoff of 510 eV. Its points began at rev-vdW-DF2's, and it had no search of its own for other sites or paths.", "search": "The learned potential PET-MAD-S v1.6.0, corrected to this case's 15 rev-vdW-DF2 points, proposed the structures. From 9 unlike places it found 1 site and traced 4 paths between sites. Exchange with the surface's atoms isn't covered. Every energy here is DFT's, but which sites a saddle joins, and the stability of each point in other directions, rest on that corrected potential.", "left_out": "The energies have no zero-point or thermal part, and no spin–orbit coupling. The cell is neutral, and the surface has no defects but those named."}, "known_errors": ["Against 87 measured barriers on flat faces, mostly of metals, r²SCAN+rVV10's median error is 26% (0.08 eV), more often too high than too low, which misses our mark of 20%. Between cases that share an adatom or a substrate and differ by over 0.1 eV, it has the right order in 169 of 186 pairs, with a mean error of 47% of the mean difference. The measurements have errors too, and those of different laboratories sometimes differ severalfold. Only 9 of them aren't on metals (Ge(001), Si(001), TiO2(110), graphene), and there the median error is 31% (0.09 eV), or 26% in PBEsol.", "Against 26 measured adsorption energies of metal atoms, nearly all on metals, r²SCAN+rVV10's median error is 26% (0.53 eV; always guessing the measured median gives 15%), and it binds too strongly in 21. That misses our mark of 10%.", "A harder search from other starts, begun on another potential, was made for 19 random cases of this sort (4 slower ones, on the less symmetric faces above all, had not ended, and may do worse). It changed 1 of 18 barriers by over 0.03 eV (+0.12 eV), and 3 more had a value in only one of the searches. Rearranged structures are only met by chance, and it met one over 0.1 eV below the usual search's lowest in 4 of those cases. In one its lowest site was 0.1 eV (3%) lower.", "Thicker or wider slabs of this sort weren't tried with an adatom."], "meanings": "An adsorption energy is from the clean slab and the free atom, and is negative where the atom binds. A barrier for hopping is the highest saddle on the lowest route that was found from the adatom's lowest site to a copy of it, less that site's energy. A structure counts as rearranged, and not as a site, if an atom of the slab has left its place, or if the adatom lies over 2 Å below where it would touch the slab from above (by covalent radii).", "doubts": ["Some of these results are doubtful; see the notes after them."], "energies_eV": {"barrier for hopping, in the easiest direction": {"rev-vdW-DF2": 0.334, "r²SCAN+rVV10": 0.4, "RPBE": 0.348}, "barrier for hopping, in any other direction": {"rev-vdW-DF2": 0.69, "r²SCAN+rVV10": 0.692, "RPBE": 0.681}, "adsorption energy": {"rev-vdW-DF2": -3.074, "r²SCAN+rVV10": -3.112, "RPBE": -2.813}}, "agreement_between_methods": ["The barrier for hopping spans 0.066 eV among these 3 methods, or 18% of their mean size.", "The adsorption energy spans 0.299 eV among these 3 methods, or 10% of their mean size.", "They agree on the sign of each energy that more than one of them gives."], "rates_per_second": {"about": "At 25, 100, 250 and 400 °C, for crossing one copy of that saddle from the site that its barrier counts from, by transition-state theory with no tunnelling or recrossing. Every method takes rev-vdW-DF2's prefactors, which treat the adatom alone, on a held slab, as a quantum harmonic oscillator. The prefactors haven't been checked against measurements, and an error of 0.1 eV in a barrier changes a rate 49-fold at 25 °C and 5.6-fold at 400 °C.", "hopping, in the easiest direction": {"prefactor": "2.8e13, 2.6e13, 2.6e13, 2.6e13 (from vibrations of 12.5, 32.2 and 34.2 THz at the site, and 10.3 and 50.5 THz across the saddle)", "rev-vdW-DF2": "6.4e7, 8.2e8, 1.6e10, 8.1e10", "r²SCAN+rVV10": "4.9e6, 1.0e8, 3.6e9, 2.6e10", "RPBE": "3.7e7, 5.3e8, 1.1e10, 6.4e10", "fastest_over_slowest": "13, 7.8, 4.3, 3.1"}, "hopping, in any other direction": {"prefactor": "5.0e13, 3.8e13, 2.9e13, 2.5e13 (from vibrations of 12.5, 32.2 and 34.2 THz at the site, and 24.1 and 27.6 THz across the saddle)", "rev-vdW-DF2": "1.1e2, 1.8e4, 6.5e6, 1.7e8", "r²SCAN+rVV10": "1.0e2, 1.7e4, 6.2e6, 1.7e8", "RPBE": "1.5e2, 2.4e4, 7.9e6, 2.0e8", "fastest_over_slowest": "1.5, 1.4, 1.3, 1.2"}}, "routes_in_rev-vdW-DF2": {"barrier for hopping, in the easiest direction": "The route runs along [001]. On the corrected potential the route has 1 move, of 3.0 Å, and advances by (-3.0, 0.0) Å.", "barrier for hopping, in any other direction": "The route runs across [001]. On the corrected potential the route has 2 moves, of 0.7 and 3.5 Å, and advances by (0.0, 4.2) Å."}, "sites_and_saddles_in_rev-vdW-DF2": {"lowest site": {"nearest_neighbours_A": "2 Ru at 1.81", "height_over_the_clean_slab's_outermost_atom_A": 0.97, "most_displaced_atom_of_the_slab": "Ru, by 0.06 Å", "adatom's_Bader_charge_e": -0.36, "adatom's_Hirshfeld_moment_muB": 0.0, "change_in_the_work_function_eV": 0.02, "atoms_around_the_adatom_A": "H 0.00 0.00 0.00; Ru 1.50 -0.35 -0.95; Ru -1.50 -0.35 -0.95; Al 0.00 1.79 -1.00; Al 0.00 -2.46 -1.00; Al 0.00 -0.35 -3.09; Al 2.97 1.77 -0.98; Al -2.98 1.77 -0.98; Ru 1.49 1.76 -3.11; Ru -1.49 1.76 -3.11; Al 2.97 -2.46 -0.98; Al -2.97 -2.46 -0.98"}, "saddle of the hop in the easiest direction": {"energy_over_the_lowest_site_eV": 0.334, "nearest_neighbours_A": "1 Ru at 1.67", "height_over_the_clean_slab's_outermost_atom_A": 1.32, "most_displaced_atom_of_the_slab": "Ru, by 0.05 Å", "adatom's_Bader_charge_e": -0.34, "adatom's_Hirshfeld_moment_muB": 0.0, "change_in_the_work_function_eV": 0.07, "adatom's_rough_share_of_the_motion_along_the_path": 0.99, "atoms_around_the_adatom_A": "H 0.00 0.00 0.00; Ru 0.00 -1.02 -1.33; Al 1.47 1.06 -1.28; Al -1.47 1.06 -1.28; Ru 2.99 -1.04 -1.36; Ru -2.99 -1.04 -1.36; Ru 0.00 3.20 -1.37; Ru 0.00 1.05 -3.44; Al 1.49 -3.14 -1.32; Al -1.50 -3.14 -1.32; Al 1.48 -1.07 -3.46; Al -1.48 -1.07 -3.46"}, "saddle of the hop in another direction": {"energy_over_the_lowest_site_eV": 0.69, "nearest_neighbours_A": "1 Al at 1.91, 1 Al at 1.92, 2 Ru at 2.06", "height_over_the_clean_slab's_outermost_atom_A": 0.81, "most_displaced_atom_of_the_slab": "Al, by 0.24 Å", "adatom's_Bader_charge_e": -0.54, "adatom's_Hirshfeld_moment_muB": 0.0, "change_in_the_work_function_eV": -0.02, "adatom's_rough_share_of_the_motion_along_the_path": 0.92, "atoms_around_the_adatom_A": "H 0.00 0.00 0.00; Al 1.73 0.00 -0.82; Al -1.73 0.00 -0.82; Ru 0.00 1.90 -0.80; Ru 0.00 -1.90 -0.80; Ru 0.00 0.00 -2.95; Ru 3.06 -2.15 -0.84; Ru 3.07 2.15 -0.84; Ru -3.07 2.14 -0.84; Ru -3.07 -2.14 -0.84; Al 1.50 2.09 -2.93; Al -1.50 2.09 -2.93; Al 1.50 -2.09 -2.93; Al -1.50 -2.09 -2.93"}}, "clean_surface": {"work_function_eV": {"rev-vdW-DF2": 4.91, "r²SCAN+rVV10": 4.83, "RPBE": 4.59}, "top_layer's_d_band_centre_from_the_Fermi_level_eV": {"rev-vdW-DF2": {"Ru": -0.86}}, "largest_Hirshfeld_moment_of_an_atom_muB": {"rev-vdW-DF2": 0.0, "r²SCAN+rVV10": 0.32, "RPBE": 0.0}}, "free_atom": {"moment_muB": {"rev-vdW-DF2": 1.0, "r²SCAN+rVV10": 1.0, "RPBE": 1.0}}, "notes_on_the_results": {"doubts": ["For the saddle of the hop in the easiest direction, saddle of the hop in another direction and clean slab, the program warned in r²SCAN+rVV10 that a lower magnetic order may exist.", "For the lowest site, the program warned in r²SCAN+rVV10 that it couldn't confirm the electronic state as the lowest.", "The clean slab is magnetic in r²SCAN+rVV10 (up to 0.32 μB on an atom), but not in rev-vdW-DF2 and RPBE. That magnetism may be an error of the functional, which its values then carry."]}, "run_times": ["r²SCAN+rVV10 relaxation of a clean slab (64 atoms): 1,254 s on 16 vCPUs (AMD EPYC).", "rev-vdW-DF2 relaxation of a clean slab, 2 runs (64 atoms): 90 to 283 s each on 16 vCPUs (AMD EPYC).", "search for sites and paths on the learned potential PET-MAD-S v1.6.0 (65 atoms): 125 s on 8 vCPUs (AMD EPYC).", "rev-vdW-DF2 single points that steer the search in the DFT code, 3 runs (65 atoms): 54 to 136 s each on 16 vCPUs (Intel Xeon 6975P-C, Intel Xeon Platinum 8488C).", "search for sites and paths on the learned potential PET-MAD-S v1.6.0, corrected to the DFT points so far, 3 runs (65 atoms): 136 to 678 s each on 8 vCPUs (AMD EPYC).", "rev-vdW-DF2 points that settle a minimum, and its search for lower states, in the DFT code (65 atoms): 404 s on 16 vCPUs (Intel Xeon).", "rev-vdW-DF2 points that settle a saddle, and its search for lower states, in the DFT code, 2 runs (65 atoms): 368 to 751 s each on 16 vCPUs (Intel Xeon).", "rev-vdW-DF2 single point of a clean slab, with the search for lower states, in the DFT code (64 atoms): 223 s on 16 vCPUs (Intel Xeon 6975P-C).", "rev-vdW-DF2 states of a free atom in the DFT code (1 atoms): 23 s on 8 vCPUs (AMD EPYC).", "rev-vdW-DF2 single points for the adatom's vibrations in the DFT code, 3 runs (65 atoms): 93 to 211 s each on 16 vCPUs (AMD EPYC, Intel Xeon).", "r²SCAN+rVV10 single point of a clean slab, with the search for lower states, in the DFT code (64 atoms): 528 s on 16 vCPUs (AMD EPYC).", "r²SCAN+rVV10 states of a free atom in the DFT code (1 atoms): 43 s on 8 vCPUs (AMD EPYC).", "r²SCAN+rVV10 points that settle a minimum, and its search for lower states, in the DFT code (65 atoms): 3,713 s on 16 vCPUs (Intel Xeon).", "r²SCAN+rVV10 points that settle a saddle, and its search for lower states, in the DFT code, 2 runs (65 atoms): 876 to 1,343 s each on 16 vCPUs (Intel Xeon).", "RPBE relaxation of a clean slab, 2 runs (64 atoms): 79 to 199 s each on 16 vCPUs (AMD EPYC).", "RPBE single point of a clean slab, with the search for lower states, in the DFT code (64 atoms): 367 s on 16 vCPUs (Intel Xeon).", "RPBE states of a free atom in the DFT code (1 atoms): 10 s on 8 vCPUs (AMD EPYC).", "RPBE points that settle a minimum, and its search for lower states, in the DFT code (65 atoms): 552 s on 16 vCPUs (Intel Xeon).", "RPBE points that settle a saddle, and its search for lower states, in the DFT code, 2 runs (65 atoms): 201 to 242 s each on 16 vCPUs (AMD EPYC, Intel Xeon)."]}